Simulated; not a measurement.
{"formula": "Pu3SnC", "space_group": "Pm-3m", "property": "relaxed structure and formation energy", "method": {"name": "r²SCAN", "program": "dft", "known_error": "On compounds of Pa to Cm in our tests, with or without rVV10, it missed over 50 measured formation enthalpies by 0.07 to 0.08 eV per atom and 147 volumes by 2.2% on average."}, "notes": ["A learned potential took the relaxation's first steps, and DFT finished it. No distortion of lower symmetry was looked for, except any that an order of spins or orbitals brings, so the crystal may be unstable against one.", "The values with spin–orbit coupling rest on a further run, with no atom moved and the spins started along c. All the others leave it out. With Pa to Cm we haven't tested the coupling's effect on the formation energy against measurement, and it can differ much between functionals and between programs.", "The hull is built from a list of measured and predicted phases of these elements, in the same method. Most of those were relaxed by a learned potential and then loosely by DFT, which in a few left the potential's cell as it was.", "In our tests the cohesive energies of Th to Cm missed by up to 1 eV per atom.", "The density takes Pu's mass number as 244.", "The states at the Fermi level are averaged over about 0.1 eV.", "Our list of phases has no other structure of this formula, so none was compared.", "r²SCAN puts grey tin, the reference for Sn, about 0.1 eV per atom too far below white tin, the metal (against the real difference in Mehl et al., arXiv:2010.07168). So a metal's formation energy can be about 0.1 eV too high for each Sn atom, as our fit to measured intermetallics also finds, with a wide scatter. That changes its energy above the hull only where elemental Sn is a competing phase.", "A partly filled 5f shell has several states in r²SCAN, and a calculation can end in one that is up to 0.1 eV per atom above the lowest, with another gap and another ranking of the magnetic orders. In our tests, r²SCAN's volumes for metals with moments on plutonium ran from 6% too small to 10% too large.", "The moments on plutonium are the spins alone, without the orbital moment, which opposes the spin and is usually as large or larger. The real moments on plutonium, and their order, may be quite different, and in many such metals they vanish. With five 5f electrons plutonium's real moment is about 1 μB at most, and with six it is zero, so a larger spin here doesn't mean a larger real moment.", "Plutonium has no stable isotope, so this crystal is radioactive.", "DFT can miss strong correlation in the 5f bands of plutonium, so the real states at the Fermi level may be quite different.", "r²SCAN can give a metal moments that are too large, or that the real one lacks, and can choose the wrong order."], "caution": "Some of these results are doubtful; see the notes after them.", "values": {"formation_energy_eV_per_atom": -0.56, "energy_above_hull_meV_per_atom": 0, "cohesive_energy_eV_per_atom": 4.68, "band_gap_eV": 0.0, "states_at_fermi_level_per_eV_per_atom": 1.11, "unenhanced_sommerfeld_coefficient_mJ_per_K2_per_mol_of_atoms": 2.62, "density_g_per_cm3": 12.08, "volume_Å3_per_atom": 23.73, "magnetic_order": "ferromagnetic", "kind_of_order_is_decided_in_this_method": true, "net_moment_μB_per_formula_unit": 15.95, "formation_energy_with_spin_orbit_eV_per_atom": -0.557, "band_gap_with_spin_orbit_eV": 0.0, "states_at_fermi_level_with_spin_orbit_per_eV_per_atom": 1.4, "dimensions_of_bonding": 3, "is_polar": false, "nearest_neighbours_Å": {"Pu–C": 2.46, "Pu–Sn": 3.47}, "neighbours": {"Pu": "2 C at 2.46 Å (180° apart), 8 Pu at 3.47 Å and 4 Sn at 3.47 Å", "Sn": "12 Pu at 3.47 Å [cuboctahedron]", "C": "6 Pu at 2.46 Å [CPu₆ octahedron]"}, "lowest_mixture_of_other_formulas": [{"formula": "Pu3Sn", "space_group": "Pm-3m", "share_of_atoms": 0.4, "formation_energy_eV_per_atom": -0.579, "structure_is_from": "the Materials Project"}, {"formula": "PuC2", "space_group": "C2/m", "share_of_atoms": 0.3, "formation_energy_eV_per_atom": -0.261, "structure_is_from": "the Materials Project"}, {"formula": "Pu2Sn", "space_group": "P6_3/mmc", "share_of_atoms": 0.3, "formation_energy_eV_per_atom": -0.595, "structure_is_from": "Alexandria"}], "energy_above_that_mixture_meV_per_atom": -72}, "structure": {"cell": {"a": 4.914}, "sites": [["Pu", "3c", 0, 0.5, 0.5], ["Sn", "1a", 0, 0, 0], ["C", "1b", 0.5, 0.5, 0.5]], "relaxed_in": "r²SCAN", "before_relaxation": {"source": "a calculated one from the Open Quantum Materials Database", "space_group": "Pm-3m", "cell": {"a": 4.876}, "sites": [["Pu", "3c", 0, 0.5, 0.5], ["Sn", "1a", 0, 0, 0], ["C", "1b", 0.5, 0.5, 0.5]]}}, "notes_on_the_results": {"notes": ["The formation energy is relative to distorted δ-Pu (not its usual form, antiferromagnetic in r²SCAN, unlike the real metal), grey Sn and graphite.", "The relaxed crystal is itself among the listed phases, one from OQMD.", "Spin–orbit coupling's change in the states at the Fermi level is so large that it may come from a sharp peak in the density of states, and is then unreliable."]}, "run_times": {"relaxation_and_ground_state": ["The learned potential PET-OMat, first guess at the structure, which DFT may not use (5 atoms): 8 s on 4 vCPUs (AMD EPYC).", "r²SCAN single point, 7 runs (spin-polarised): from 11 s (5 atoms, 5×5×5 k-mesh) to 62 s (10 atoms, 128 k-points, light settings) on 4 vCPUs, summing to 3.7 min.", "r²SCAN single point, 2 runs (spin-polarised): 44 s (20 atoms, 64 k-points, light settings) and 73 s (10 atoms, 384 k-points) on 16 vCPUs (Intel Xeon).", "r²SCAN relaxation (5 atoms, 500 k-points, spin-polarised, 5 steps): 52 s on 4 vCPUs (Intel Xeon).", "r²SCAN relaxation, 2 runs (spin-polarised): 40 s (5 atoms, 500 k-points, 5 steps) and 3.3 min (10 atoms, 192 k-points, 8 steps) on 16 vCPUs (Intel Xeon).", "r²SCAN single point with band energies, 2 runs (5 atoms, 686 k-points, spin-polarised): 33 s (bands at 4 k-points) and 51 s (bands at 85 k-points) on 4 vCPUs (Intel Xeon).", "r²SCAN single point with density of states (5 atoms, 256 k-points, 2,048-point k-mesh for the density of states, spin-polarised): 31 s on 4 vCPUs (Intel Xeon).", "r²SCAN+SOC single point with density of states (5 atoms, 256 k-points, 2,048-point k-mesh for the density of states): 3.3 min on 16 vCPUs (Intel Xeon).", "Together these used 2.9 vCPU-hours."]}}